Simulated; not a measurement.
{"series": "Hyperfine couplings: pairs of H in oxygen vacancies in amorphous In–Ga oxide (In:Ga = 1:1)", "what_changes": "the site", "about": "These values are gathered from the members' own records, and the series may have further members that aren't given here. A pair of members is compared in the methods that have both. The methods disagree on it if two put it in opposite orders, each by more than any stated margin, and it's otherwise too close to tell if one is within that margin. Signs are counted likewise. A percentage is null where the mean size is within the margin. Agreement between methods doesn't show that they're right.", "quantities": [{"quantity": "the standard deviation of the whole ESR pattern at charge +1 (with one electron trapped on metals), in mT", "methods_and_checks": ["Plane-wave PAW DFT in VASP 6.6.1, with the potentials In_d, Ga_d_GW, Zn, O and H, at 450 eV, in a periodic amorphous cell of about 72 metal atoms, made self-consistent at the one k-point (¼, ¼, ¼). Each run begins with a rough one in PBEsol, which in a charged cell gives a BRMIX warning, as it starts from neutral atoms. Every run is a single point at a structure that r²SCAN relaxed in our DFT code, in a cell that a learned potential had quenched. A defect's structure is a minimum from a search about one site. It needn't be the lowest there, nor its charge the stable one. The cell has one defect for about 100 O, and a uniform background cancels any charge. Its O are matched to the perfect film's by the least movement, which also names any vacant site, and a distance from the defect is from the nearest of that site and its H. r²SCAN and LAK are meta-GGAs, and HSE06 is a screened hybrid. A hyperfine coupling, as ESR or ENDOR sees it, is between the cell's one unpaired electron and a nucleus, with the atoms at rest, scalar relativity and no spin–orbit coupling. It has an isotropic (Fermi contact) part and a dipolar one, and its principal values include both. The core's polarisation is included for O, and left out for the metals. The nuclear g-factors are 5.586 for ¹H, −0.758 for ¹⁷O, 1.231 for ¹¹⁵In, 1.344 for ⁶⁹Ga and 0.350 for ⁶⁷Zn, from PySCF's table. An atom's spin is that within its own sphere, so the atoms' spins add up to less than one, and H's small sphere holds only about 37% of a neutral H atom's. The spread is the share of the atoms over which the spin lies, by the participation ratio of their spins' sizes. The pattern's standard deviation is that in field of all the ESR lines together, resolved splittings included, from the couplings of all the cell's In, Ga and H, taken as those isotopes, over all directions, at a g of 2 and in a much greater field. It isn't one line's width, and where one nucleus gives most of it, ESR may see separate lines. In, Ga and Zn count as bonded to O within 2.65, 2.35 and 2.5 Å, and to H within 2.45, 2.2 and 2.25, and H to O within 1.3. Such a form is almost never the stable one, and many sites have none. Of about 2,100, 99% lay over the mean of the two neighbouring charges in HSE06, and a neutral H atom by 1.7 to 3.2 eV. In eight small radicals in r²SCAN, each element's largest principal values were on average within 3% of those of PySCF with all electrons. In another, whose spin lies in a p orbital of O, r²SCAN's isotropic part there was 50% too large, and HSE06's 4%. At a Zn with spin in its d shell, the core's term that is left out can exceed the isotropic coupling. In six defects' cells in r²SCAN, four k-points moved the largest isotropic coupling by at most 3%, though in three the gap closed, so a larger cell, which wasn't tried, might not hold the electron so. LAK's and HSE06's values are at r²SCAN's structure, and would differ at their own. No second code has repeated a film. Against the largest principal values at ten nuclei, of interstitial Zn in ZnSe, H in CaF₂, muonium in MgO and the radicals ZnH, GaO and InO, HSE06's median miss was 5%, with eight within 30%, which passes our bars of 15% and three quarters. r²SCAN's was 5%, and LAK's 6%. But the only Ga and In among them, in GaO and InO, were 46 and 68% too small in HSE06, 30 and 44% in r²SCAN, and 10 and 12% in LAK. We found no measured coupling of a vacancy, or in a film."], "members": [{"member": "cell 1, site 140", "note": "Its form is shallow in r²SCAN, and may ionise in a larger cell.", "r²SCAN": 144.4, "LAK": 137.0, "HSE06": 154.1}, {"member": "cell 7, site 116", "note": "Its form is shallow in r²SCAN, and may ionise in a larger cell.", "r²SCAN": 142.6, "LAK": 129.1, "HSE06": 146.9}], "agreement": {"margin": 1.0, "all methods": {"on_each_member's_sign": {"agree": 2, "disagree": 0}, "on_each_pair's_order": {"agree": 1, "disagree": 0}}, "LAK against r²SCAN": {"on_each_member's_sign": {"agree": 2, "disagree": 0}, "on_each_pair's_order": {"agree": 1, "disagree": 0}, "mean_difference": -10.5, "mean_absolute_difference_as_percent_of_the_mean_size": 7.3, "mean_absolute_difference_in_changes_between_members_as_percent_of_their_mean_size": 338.9}, "HSE06 against r²SCAN": {"on_each_member's_sign": {"agree": 2, "disagree": 0}, "on_each_pair's_order": {"agree": 1, "disagree": 0}, "mean_difference": 7.0, "mean_absolute_difference_as_percent_of_the_mean_size": 4.9, "mean_absolute_difference_in_changes_between_members_as_percent_of_their_mean_size": 300.0}}}, {"quantity": "⁶⁹Ga's isotropic coupling at the metal with the most spin at charge +1 (with one electron trapped on metals), in MHz", "methods_and_checks": ["Plane-wave PAW DFT in VASP 6.6.1, with the potentials In_d, Ga_d_GW, Zn, O and H, at 450 eV, in a periodic amorphous cell of about 72 metal atoms, made self-consistent at the one k-point (¼, ¼, ¼). Each run begins with a rough one in PBEsol, which in a charged cell gives a BRMIX warning, as it starts from neutral atoms. Every run is a single point at a structure that r²SCAN relaxed in our DFT code, in a cell that a learned potential had quenched. A defect's structure is a minimum from a search about one site. It needn't be the lowest there, nor its charge the stable one. The cell has one defect for about 100 O, and a uniform background cancels any charge. Its O are matched to the perfect film's by the least movement, which also names any vacant site, and a distance from the defect is from the nearest of that site and its H. r²SCAN and LAK are meta-GGAs, and HSE06 is a screened hybrid. A hyperfine coupling, as ESR or ENDOR sees it, is between the cell's one unpaired electron and a nucleus, with the atoms at rest, scalar relativity and no spin–orbit coupling. It has an isotropic (Fermi contact) part and a dipolar one, and its principal values include both. The core's polarisation is included for O, and left out for the metals. The nuclear g-factors are 5.586 for ¹H, −0.758 for ¹⁷O, 1.231 for ¹¹⁵In, 1.344 for ⁶⁹Ga and 0.350 for ⁶⁷Zn, from PySCF's table. An atom's spin is that within its own sphere, so the atoms' spins add up to less than one, and H's small sphere holds only about 37% of a neutral H atom's. The spread is the share of the atoms over which the spin lies, by the participation ratio of their spins' sizes. The pattern's standard deviation is that in field of all the ESR lines together, resolved splittings included, from the couplings of all the cell's In, Ga and H, taken as those isotopes, over all directions, at a g of 2 and in a much greater field. It isn't one line's width, and where one nucleus gives most of it, ESR may see separate lines. In, Ga and Zn count as bonded to O within 2.65, 2.35 and 2.5 Å, and to H within 2.45, 2.2 and 2.25, and H to O within 1.3. Such a form is almost never the stable one, and many sites have none. Of about 2,100, 99% lay over the mean of the two neighbouring charges in HSE06, and a neutral H atom by 1.7 to 3.2 eV. In eight small radicals in r²SCAN, each element's largest principal values were on average within 3% of those of PySCF with all electrons. In another, whose spin lies in a p orbital of O, r²SCAN's isotropic part there was 50% too large, and HSE06's 4%. At a Zn with spin in its d shell, the core's term that is left out can exceed the isotropic coupling. In six defects' cells in r²SCAN, four k-points moved the largest isotropic coupling by at most 3%, though in three the gap closed, so a larger cell, which wasn't tried, might not hold the electron so. LAK's and HSE06's values are at r²SCAN's structure, and would differ at their own. No second code has repeated a film. Against the largest principal values at ten nuclei, of interstitial Zn in ZnSe, H in CaF₂, muonium in MgO and the radicals ZnH, GaO and InO, HSE06's median miss was 5%, with eight within 30%, which passes our bars of 15% and three quarters. r²SCAN's was 5%, and LAK's 6%. But the only Ga and In among them, in GaO and InO, were 46 and 68% too small in HSE06, 30 and 44% in r²SCAN, and 10 and 12% in LAK. We found no measured coupling of a vacancy, or in a film."], "members": [{"member": "cell 1, site 140, Ga 47 (3 O)", "note": "Its form is shallow in r²SCAN, and may ionise in a larger cell.", "r²SCAN": 1839.0, "LAK": 1948.0, "HSE06": 1874.0}, {"member": "cell 7, site 116, Ga 60 (3 O and 1 H)", "note": "Its form is shallow in r²SCAN, and may ionise in a larger cell.", "r²SCAN": 1234.0, "LAK": 1315.0, "HSE06": 1274.0}], "agreement": {"margin": 10.0, "all methods": {"on_each_member's_sign": {"agree": 2, "disagree": 0}, "on_each_pair's_order": {"agree": 1, "disagree": 0}}, "LAK against r²SCAN": {"on_each_member's_sign": {"agree": 2, "disagree": 0}, "on_each_pair's_order": {"agree": 1, "disagree": 0}, "mean_difference": 95.0, "mean_absolute_difference_as_percent_of_the_mean_size": 6.2, "mean_absolute_difference_in_changes_between_members_as_percent_of_their_mean_size": 4.6}, "HSE06 against r²SCAN": {"on_each_member's_sign": {"agree": 2, "disagree": 0}, "on_each_pair's_order": {"agree": 1, "disagree": 0}, "mean_difference": 37.5, "mean_absolute_difference_as_percent_of_the_mean_size": 2.4, "mean_absolute_difference_in_changes_between_members_as_percent_of_their_mean_size": 0.8}}}, {"quantity": "¹H's isotropic coupling at an H that isn't a hydroxyl's at charge +1 (with one electron trapped on metals), in MHz", "methods_and_checks": ["Plane-wave PAW DFT in VASP 6.6.1, with the potentials In_d, Ga_d_GW, Zn, O and H, at 450 eV, in a periodic amorphous cell of about 72 metal atoms, made self-consistent at the one k-point (¼, ¼, ¼). Each run begins with a rough one in PBEsol, which in a charged cell gives a BRMIX warning, as it starts from neutral atoms. Every run is a single point at a structure that r²SCAN relaxed in our DFT code, in a cell that a learned potential had quenched. A defect's structure is a minimum from a search about one site. It needn't be the lowest there, nor its charge the stable one. The cell has one defect for about 100 O, and a uniform background cancels any charge. Its O are matched to the perfect film's by the least movement, which also names any vacant site, and a distance from the defect is from the nearest of that site and its H. r²SCAN and LAK are meta-GGAs, and HSE06 is a screened hybrid. A hyperfine coupling, as ESR or ENDOR sees it, is between the cell's one unpaired electron and a nucleus, with the atoms at rest, scalar relativity and no spin–orbit coupling. It has an isotropic (Fermi contact) part and a dipolar one, and its principal values include both. The core's polarisation is included for O, and left out for the metals. The nuclear g-factors are 5.586 for ¹H, −0.758 for ¹⁷O, 1.231 for ¹¹⁵In, 1.344 for ⁶⁹Ga and 0.350 for ⁶⁷Zn, from PySCF's table. An atom's spin is that within its own sphere, so the atoms' spins add up to less than one, and H's small sphere holds only about 37% of a neutral H atom's. The spread is the share of the atoms over which the spin lies, by the participation ratio of their spins' sizes. The pattern's standard deviation is that in field of all the ESR lines together, resolved splittings included, from the couplings of all the cell's In, Ga and H, taken as those isotopes, over all directions, at a g of 2 and in a much greater field. It isn't one line's width, and where one nucleus gives most of it, ESR may see separate lines. In, Ga and Zn count as bonded to O within 2.65, 2.35 and 2.5 Å, and to H within 2.45, 2.2 and 2.25, and H to O within 1.3. Such a form is almost never the stable one, and many sites have none. Of about 2,100, 99% lay over the mean of the two neighbouring charges in HSE06, and a neutral H atom by 1.7 to 3.2 eV. In eight small radicals in r²SCAN, each element's largest principal values were on average within 3% of those of PySCF with all electrons. In another, whose spin lies in a p orbital of O, r²SCAN's isotropic part there was 50% too large, and HSE06's 4%. At a Zn with spin in its d shell, the core's term that is left out can exceed the isotropic coupling. In six defects' cells in r²SCAN, four k-points moved the largest isotropic coupling by at most 3%, though in three the gap closed, so a larger cell, which wasn't tried, might not hold the electron so. LAK's and HSE06's values are at r²SCAN's structure, and would differ at their own. No second code has repeated a film. Against the largest principal values at ten nuclei, of interstitial Zn in ZnSe, H in CaF₂, muonium in MgO and the radicals ZnH, GaO and InO, HSE06's median miss was 5%, with eight within 30%, which passes our bars of 15% and three quarters. r²SCAN's was 5%, and LAK's 6%. But the only Ga and In among them, in GaO and InO, were 46 and 68% too small in HSE06, 30 and 44% in r²SCAN, and 10 and 12% in LAK. We found no measured coupling of a vacancy, or in a film."], "members": [{"member": "cell 1, site 140, H 179 (In)", "note": "Its form is shallow in r²SCAN, and may ionise in a larger cell.", "r²SCAN": -5.0, "LAK": -7.0, "HSE06": -8.0}, {"member": "cell 1, site 140, H 180 (no metal)", "note": "Its form is shallow in r²SCAN, and may ionise in a larger cell.", "r²SCAN": 74.0, "LAK": 77.0, "HSE06": 74.0}, {"member": "cell 7, site 116, H 179 (Ga)", "note": "Its form is shallow in r²SCAN, and may ionise in a larger cell.", "r²SCAN": 49.0, "LAK": 48.0, "HSE06": 52.0}, {"member": "cell 7, site 116, H 180 (In)", "note": "Its form is shallow in r²SCAN, and may ionise in a larger cell.", "r²SCAN": 174.0, "LAK": 186.0, "HSE06": 181.0}], "agreement": {"margin": 10.0, "all methods": {"on_each_member's_sign": {"agree": 3, "disagree": 0, "too_close_to_tell": 1}, "on_each_pair's_order": {"agree": 6, "disagree": 0}}, "LAK against r²SCAN": {"on_each_member's_sign": {"agree": 3, "disagree": 0, "too_close_to_tell": 1}, "on_each_pair's_order": {"agree": 6, "disagree": 0}, "mean_difference": 3.0, "mean_absolute_difference_as_percent_of_the_mean_size": 6.0, "mean_absolute_difference_in_changes_between_members_as_percent_of_their_mean_size": 8.2}, "HSE06 against r²SCAN": {"on_each_member's_sign": {"agree": 3, "disagree": 0, "too_close_to_tell": 1}, "on_each_pair's_order": {"agree": 6, "disagree": 0}, "mean_difference": 1.75, "mean_absolute_difference_as_percent_of_the_mean_size": 4.3, "mean_absolute_difference_in_changes_between_members_as_percent_of_their_mean_size": 5.9}}}]}